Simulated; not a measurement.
{"formula": "CuCrSnS4", "space_group": "Imma", "property": "orbital make-up of the electronic states", "method": {"name": "r²SCAN, with Löwdin's projections of the states", "program": "our DFT code", "known_error": "In our tests on 61 crystals, our DFT code and VASP agreed within 0.05 eV on a centre and 1 point on a share nine times in ten, but another choice of orbitals often changes a share by 10 to 60% of itself, and typically moves a centre by 0.1 eV, or by 0.3 for an early metal's d and 0.7 for a metal's p."}, "notes": ["Our DFT code projects the states on free atoms' orbitals, made orthogonal by Löwdin's method, and our own script averages over energy, so counts and shares are approximate.", "A shell's centre is the mean energy of the middle 80% of its filled states, over all its element's atoms, and its marks are the means around their 10% and 90% points. Its count includes its share of the bonds, so a formally empty shell has one too.", "Energies are from the valence-band top, and states are counted down to −12 eV, or −17 for Cr 3d, Sn 5s, Sn 5p and S 3p. A shell may have gaps between its marks, so its centre is a mean and needn't be a level. Weight in a distant band can pull a mark far out, and the centre too.", "The shares of the highest filled and the lowest empty state are means over any states that are degenerate with them. Those within 0.3 eV can differ, since a flatter band nearby can outweigh that state.", "The rest of the states lies in shells that aren't named, such as most elements' outer s, or in no orbital, as between the atoms. Most metals' empty p shells aren't projected on, so their neighbours' counts and shares take in part of that weight.", "These states are calculated without spin–orbit coupling, which would split Sn 5p.", "The remaining notes are on the crystal's structure and ground state.", "r²SCAN can choose the wrong magnetic order, or give one to a crystal that really has none."], "caution": "The crystal's structure or ground state is in some doubt; see the notes after the results.", "structure": {"cell": {"a": 7.147, "b": 7.283, "c": 10.155}, "sites": [["Cu", "4e", 0, 0.25, 0.6331], ["Cr", "4c", 0.25, 0.25, 0.25], ["Sn", "4a", 0, 0, 0], ["S", "8h", 0, 0.0213, 0.25], ["S", "8i", 0.2487, 0.25, 0.4891]], "relaxed_in": "r²SCAN", "starting_structure": "a calculated one from the Materials Project"}, "values": {"filled_shells": {"Cu 3d": {"electrons_per_atom": 9.7, "centre_eV": -1.65, "lower_mark_eV": -3.5, "upper_mark_eV": -0.5}, "Cr 3d": {"electrons_per_atom": 4.7, "centre_eV": -2.43, "lower_mark_eV": -5.5, "upper_mark_eV": -1.1}, "Sn 5s": {"electrons_per_atom": 1.2, "centre_eV": -8.33, "lower_mark_eV": -14.5, "upper_mark_eV": -3.4}, "Sn 5p": {"electrons_per_atom": 2.0, "centre_eV": null, "lower_mark_eV": null, "upper_mark_eV": -2.3}, "S 3p": {"electrons_per_atom": 4.7, "centre_eV": -3.4, "lower_mark_eV": -5.8, "upper_mark_eV": -1.0}}, "shares_within_0.3_eV_of_the_valence_band_top_percent": {"S 3p": 51, "Cu 3d": 41, "Cr 3d": 5, "Sn 5p": 1, "the rest": 3}, "shares_within_0.3_eV_of_the_conduction_band_bottom_percent": {"S 3p": 38, "Sn 5s": 28, "Cr 3d": 14, "Cu 3d": 10, "Sn 5p": 1, "the rest": 9}, "shares_of_the_highest_filled_state_percent": {"S 3p": 57, "Cu 3d": 39, "the rest": 3}, "shares_of_the_lowest_empty_state_percent": {"S 3p": 37, "Sn 5s": 26, "Cu 3d": 14, "Cr 3d": 13, "Sn 5p": 1, "the rest": 10}}, "ground_state": {"method": "r²SCAN", "program": "our DFT code", "energy_above_hull_meV_per_atom": 0, "magnetic_order": "antiferromagnetic"}, "notes_on_the_results": {"notes": ["Part of Sn 5p lies far down, among the s bands, which pull its lower mark down to −13.7 eV, and can pull its centre too, which comes out at −6.89 eV, so neither is given as a value.", "The remaining notes are on the crystal's structure and ground state.", "Without a U, the gap in r²SCAN of a compound with moments on an open d shell can be several times too narrow."]}, "run_times": {"this_property": ["Our DFT code, r²SCAN single point with density of states (28 atoms, 48 k-points, 384-point k-mesh for the density of states, spin-polarised): 2.6 min on 16 vCPUs (AMD EPYC)."]}}